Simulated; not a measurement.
{"formula": "LaMgSi3", "space_group": "Cmcm", "property": "plasma frequency and Fermi velocity", "method": {"name": "r²SCAN", "program": "The DFT code and BoltzTraP2 26.3.1", "known_error": "In our tests on 28 metals, its plasma frequencies missed the measured ones by 13% in the median and were mostly too high, most of all in the magnets Fe and FeSn, at 1.7 and 2.6 times the measured."}, "notes": ["BoltzTraP2 interpolated the bands from 1169 irreducible k-points. The sums over the Fermi surface are at 300 K, without spin–orbit coupling. The plasma frequency is Drude's, unscreened. All electrons are taken to have one mean free path λ, which isn't calculated. Correlations that make electrons heavier are left out."], "values": {"plasma_frequency_eV": 3.64, "rms_fermi_velocity_1e5_m_per_s": 4.84, "resistivity_times_mean_free_path_1e-16_ohm_m2": 19.7, "lowest_plasma_frequency_eV": 3.03, "highest_plasma_frequency_eV": 4.43, "resistivity_times_mean_free_path_along_best_axis_1e-16_ohm_m2": 14.0, "resistivity_times_mean_free_path_along_worst_axis_1e-16_ohm_m2": 26.5}, "structure": {"cell": {"a": 4.367, "b": 23.943, "c": 3.94}, "sites": [["La", "4c", 0, 0.0761, 0.25], ["Mg", "4c", 0, 0.7961, 0.25], ["Si", "4c", 0, 0.3728, 0.25], ["Si", "4c", 0, 0.4739, 0.25], ["Si", "4c", 0, 0.6844, 0.25]], "relaxed_in": "r²SCAN", "starting_structure": "a calculated one from the Alexandria database"}, "ground_state": {"method": "r²SCAN", "program": "dft", "energy_above_hull_meV_per_atom": 101, "magnetic_order": "none"}, "notes_on_the_results": {"notes": ["The plasma frequency is 4.43 eV along c, 3.31 along a and 3.03 along b, with a root mean square of 3.64. On their own k-mesh, these sums have 0.45 states per eV and atom at the Fermi level.", "The resistivity times λ is 14.0 × 10⁻¹⁶ Ω m² along c, 22.9 along a and 26.5 along b, with a harmonic mean of 19.7."]}, "run_times": {"this_property": ["r²SCAN single point with band energies, 7 runs (10 atoms, 224 k-points): from 8 s (bands at 81 k-points) to 22 s (bands at 1,169 k-points) on 16 vCPUs (AMD EPYC), summing to 1.7 min.", "BoltzTraP2, band interpolation and Boltzmann transport, 4 runs (10 atoms, 5 bands): from 3 s (81 irreducible k-points) to 14 s (1,169 irreducible k-points) on 4 vCPUs (AMD EPYC), summing to 26 s.", "Together these used 29 vCPU-minutes."]}}